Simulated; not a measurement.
{"formula": "UFe2P2", "space_group": "I4/mmm", "property": "plasma frequency and Fermi velocity", "method": {"name": "r²SCAN", "program": "The DFT code and BoltzTraP2 26.3.1", "known_error": "In our tests on 28 metals, its plasma frequencies missed the measured ones by 13% in the median and were mostly too high, most of all in the magnets Fe and FeSn, at 1.7 and 2.6 times the measured."}, "notes": ["BoltzTraP2 interpolated the bands from 278 irreducible k-points. The sums over the Fermi surface are at 300 K, without spin–orbit coupling. The plasma frequency is Drude's, unscreened. All electrons are taken to have one mean free path λ, which isn't calculated. Correlations that make electrons heavier are left out.", "In reality an actinide's 5f bands are much changed by spin–orbit coupling and by correlation, which are left out, so these figures are only a rough guide wherever those bands reach the Fermi level.", "These are the figures of the magnetic order that is given, and can change much with that order.", "The remaining notes are on the crystal's structure and ground state.", "A partly filled 5f shell has several states in r²SCAN, and a calculation can end in one that is up to 0.1 eV per atom above the lowest, with another gap and another ranking of the magnetic orders. In our tests, r²SCAN's volumes for metals with moments on uranium ran from 4% too small to 7% too large.", "DFT can miss strong correlation in the 5f bands of uranium, so the real states at the Fermi level may be quite different.", "In square sheets of Fe in tetrahedra, r²SCAN gives moments that are too large, and often a gap. Real crystals with such sheets are mostly metals, with smaller moments or, as in FeSe and LiFeAs, no magnetic order.", "r²SCAN can give a metal moments that are too large, or that the real one lacks, and can choose the wrong order."], "caution": "The crystal's structure or ground state is in some doubt; see the notes after the results.", "structure": {"cell": {"a": 3.948, "c": 9.141}, "sites": [["U", "2a", 0, 0, 0], ["Fe", "4d", 0, 0.5, 0.25], ["P", "4e", 0, 0, 0.3714]], "relaxed_in": "r²SCAN", "starting_structure": "a calculated one from the Materials Project"}, "values": {"plasma_frequency_eV": 3.52, "rms_fermi_velocity_1e5_m_per_s": 3.05, "resistivity_times_mean_free_path_1e-16_ohm_m2": 13.5, "lowest_plasma_frequency_eV": 3.28, "highest_plasma_frequency_eV": 3.94, "resistivity_times_mean_free_path_along_best_axis_1e-16_ohm_m2": 11.2, "resistivity_times_mean_free_path_along_worst_axis_1e-16_ohm_m2": 15.0, "spin_polarisation_of_current_percent": 22}, "ground_state": {"method": "r²SCAN", "program": "dft", "energy_above_hull_meV_per_atom": 0, "magnetic_order": "ferrimagnetic"}, "notes_on_the_results": {"notes": ["The plasma frequency is 3.28 eV in the ab plane and 3.94 along c, with a root mean square of 3.52.", "The resistivity times λ is 15.0 × 10⁻¹⁶ Ω m² in the ab plane and 11.2 along c, with a harmonic mean of 13.5.", "The mean plasma frequency is 2.74 eV for the majority spin and 2.20 eV for the minority spin, which add in squares. In these sums the two spins have 0.20 and 0.53 states per eV and atom, with root-mean-square velocities of 4.55 and 2.24 × 10⁵ m/s. With one relaxation time, the current's spin polarisation is 22%, in favour of the majority spin.", "The remaining notes are on the crystal's structure and ground state.", "The ground state's moments on uranium are the spins alone, without the orbital moments that spin–orbit coupling brings. The real moments on uranium, and their order, may be quite different, and in many such metals they vanish."]}, "run_times": {"this_property": ["r²SCAN single point with band energies (5 atoms, 1,200 k-points, bands at 108 k-points, spin-polarised): 32 s on 4 vCPUs (AMD EPYC).", "r²SCAN single point with band energies, 2 runs (5 atoms, 1,200 k-points, spin-polarised): 16 s (bands at 320 k-points) and 17 s (bands at 278 k-points) on 16 vCPUs (AMD EPYC).", "BoltzTraP2, band interpolation and Boltzmann transport, 2 runs (5 atoms, 8 bands): 5 s (278 irreducible k-points) and 6 s (108 irreducible k-points) on 4 vCPUs (AMD EPYC).", "Together these used 12 vCPU-minutes."]}}